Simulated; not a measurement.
{"material": "amorphous SiO₂/largely crystalline HfO₂ with an oxide layer of 50% Ce and 50% Li", "family": "dipole layers between amorphous silica and largely crystalline hafnia", "design": {"dopant": "Li", "codopant": "Ce", "share": 50}, "added_cations_1e14_per_cm2": {"Ce": 3.63, "Li": 3.63}, "method": "Learned potentials made this structure. NEP89 quenched the two films, and PET-MAD relaxed them, and then, with every mass set to 25 u, melted the middle of the stack at 5000 K, held it at 3200 K for 4.5 ps, cooled it to 1400 K in 9 ps and then to 100 K, and relaxed it. r²SCAN at 500 eV (PAW, Γ point, dipole correction) then relaxed it for up to 12 steps, towards 0.12 eV/Å. Atoms tagged 0 stayed where the potentials put them, and those tagged 2 moved as one body. The undoped stacks' and crystalline oxides' values were calculated beforehand in the DFT code, with the same PAW files. A threshold shift is the vacuum step of a blank, which is the same stack with a layer of HfO₂, less this stack's.", "check_against_measurements": "This method missed its check: for six elements, differences between mean shifts were 0.32 V off, where 0.25 was allowed and predicting no change gives 0.44. That supports a large change's direction, and not its size. The other quantities are unchecked. No measured shift was compared for Ce. No measured shift was compared for Li.", "limits": "There is no silicon channel, gate metal or fixed charge, and the layer was put at the interface by hand. The potentials have no explicit long-range electrostatics. PET-MAD's energies favour large dipoles more than r²SCAN's do, so it probably exaggerates differences between layers. The slab's free faces can set its gap. The melt's height is fixed by an assumed volume for each oxide, which the added thickness mostly repeats.", "note": "This is one small glass. Its step scatters from glass to glass by 0.6 to 1.2 V, depending on the layer, so only the mean of many is a prediction. A state's shares are as the DFT code divides it among the atoms, and another division would give other shares.", "zero_of_the_shifts": "The blank only adds HfO₂ to HfO₂, which should shift nothing, yet its vacuum step lies 0.26 ± 0.05 V from that of the stack with no layer, for an unknown cause. So the zero of these shifts is unsure by about that much, and those from the blank were mostly more negative than the measured ones.", "threshold_shift_of_all_cells_V": {"mean": -0.729, "standard_error": 0.064, "cells": 121, "mean_from_the_stack_with_no_layer": -0.467}, "r2SCAN": {"vacuum_step_hafnia_less_silica_eV": -0.372, "slab_gap_eV": 1.855, "highest_filled_state_shares": {"O": 0.95, "Si": 0.0, "Hf": 0.04, "Ce": 0.01, "Li": 0.0}, "lowest_empty_state_shares": {"O": 0.04, "Si": 0.0, "Hf": 0.0, "Ce": 0.96, "Li": 0.0}, "threshold_shift_V": -1.631, "largest_force_left_eV_per_angstrom": 0.097, "dopants": {"Ce": {"effective_coordination_number": 4.8, "oxygen_bond_angstrom": 2.221, "share_of_its_oxygens_on_Si": 0.58, "share_of_its_oxygens_on_Hf": 0.68}, "Li": {"effective_coordination_number": 3.15, "oxygen_bond_angstrom": 2.023, "share_of_its_oxygens_on_Si": 0.43, "share_of_its_oxygens_on_Hf": 0.71}}, "Si_O_Si_bridges": 37, "oxygens_on_one_Si": 23, "O_O_bonds": 0}, "structure_from_the_learned_potentials": {"cell_angstrom": [10.5, 10.5, 29.0], "elements": "O O Si O Si Si Si O O O O Si O O O O O O O Si O Si O Si O Si Si O O Si O Si O O O O O Si O O Si O Si Si O O Si O O O O Si Si O O O Si O Si O O O O O O O O Si O Si Si O Hf O O Hf O Hf O O Hf O Hf O O O O O Hf Hf O O Hf O O O O Hf O O Hf O O O O O O O Hf Hf O O O O Hf O Hf O Hf Hf O O Hf Hf Hf O O Hf O O Hf O Hf O O O O Hf O Hf O O O O O O O Ce Li O O O Ce Ce Li O Li O Li Ce O O", "tags": "011100011011011010010101011011011011110001000101111110110001100010011101221111111222212112211211212112111122122121222221122211212222211122112121111111111111111111", "positions_angstrom": [[1.367, 3.552, 9.242], [1.321, 5.691, 10.606], [8.167, 5.013, 10.537], [3.709, 4.333, 10.633], [2.68, 0.043, 7.447], [1.785, 3.06, 7.745], [7.221, 2.867, 6.13], [0.692, 5.613, 13.171], [9.205, 5.898, 11.454], [1.906, 1.447, 7.678], [6.277, 8.93, 11.499], [4.228, 0.353, 13.494], [5.672, 4.278, 8.834], [7.19, 3.812, 15.54], [4.604, 0.675, 15.057], [3.459, 10.0, 8.793], [9.647, 4.395, 14.467], [0.466, 3.497, 6.82], [2.461, 7.602, 8.772], [5.025, 0.456, 19.084], [6.526, 1.433, 5.729], [8.377, 9.496, 14.945], [8.234, 2.994, 7.483], [7.466, 9.734, 10.812], [9.153, 5.465, 6.753], [4.952, 8.242, 12.186], [0.6, 3.868, 13.527], [6.089, 9.77, 6.963], [8.836, 8.955, 11.064], [1.318, 2.793, 16.206], [8.081, 5.749, 9.071], [10.441, 9.174, 11.069], [4.254, 3.731, 17.706], [5.876, 3.805, 6.343], [9.903, 4.432, 18.127], [0.519, 7.843, 11.799], [5.245, 6.853, 12.955], [2.021, 4.22, 10.648], [10.291, 7.312, 8.066], [7.688, 7.738, 7.541], [4.943, 3.433, 7.654], [1.773, 3.671, 17.514], [8.811, 6.591, 7.873], [9.366, 3.856, 6.6], [3.839, 0.305, 6.299], [3.879, 8.206, 10.914], [5.399, 0.698, 6.695], [1.456, 3.538, 12.007], [8.625, 3.496, 10.485], [4.28, 9.249, 13.258], [9.658, 8.586, 14.476], [0.289, 6.255, 11.721], [6.592, 1.862, 12.056], [5.242, 8.067, 8.753], [5.842, 2.696, 10.856], [6.54, 5.126, 11.107], [3.756, 8.474, 9.324], [8.5, 3.417, 5.211], [6.584, 8.789, 8.13], [5.389, 0.994, 12.614], [1.623, 3.601, 14.797], [1.533, 9.385, 7.15], [3.312, 3.668, 7.443], [7.314, 9.8, 9.179], [10.271, 2.386, 13.389], [0.505, 9.265, 9.543], [5.182, 1.82, 7.886], [1.235, 10.489, 18.869], [7.603, 0.815, 11.254], [5.344, 4.179, 10.441], [1.046, 8.33, 8.329], [0.278, 10.494, 11.889], [8.331, 9.789, 22.255], [4.833, 0.725, 23.782], [8.544, 4.316, 20.204], [3.302, 10.16, 16.293], [6.792, 7.148, 17.987], [5.046, 5.608, 18.218], [8.132, 9.204, 16.587], [7.724, 6.503, 15.181], [10.156, 3.095, 19.642], [10.079, 5.657, 21.973], [1.327, 4.538, 22.259], [3.081, 0.401, 21.97], [3.08, 5.649, 21.964], [1.23, 7.051, 19.721], [10.081, 0.406, 21.962], [4.56, 8.622, 16.527], [1.137, 5.648, 18.108], [6.581, 7.125, 23.355], [1.329, 0.723, 23.783], [4.581, 9.66, 20.027], [8.699, 2.545, 14.932], [1.326, 3.166, 23.733], [4.832, 3.704, 14.536], [1.243, 6.253, 16.2], [4.826, 3.167, 23.737], [8.301, 5.572, 18.643], [3.079, 3.123, 21.777], [1.253, 9.534, 20.209], [8.33, 0.327, 17.973], [8.328, 5.977, 23.789], [4.852, 1.818, 19.909], [1.47, 4.236, 20.008], [6.467, 10.252, 18.664], [4.329, 0.866, 17.694], [10.08, 8.38, 21.776], [6.58, 8.378, 21.772], [6.642, 8.316, 19.691], [10.081, 7.127, 23.361], [4.83, 5.976, 23.778], [8.279, 7.045, 20.053], [10.081, 3.13, 21.775], [4.545, 4.508, 20.067], [3.081, 7.122, 23.352], [3.08, 8.375, 21.768], [10.082, 1.874, 23.357], [6.582, 0.406, 21.965], [6.581, 1.872, 23.36], [3.245, 3.136, 19.409], [8.396, 9.536, 20.01], [8.332, 0.724, 23.783], [1.33, 9.789, 22.254], [3.081, 1.872, 23.361], [9.983, 8.207, 19.625], [4.918, 7.169, 19.723], [8.33, 8.419, 23.728], [3.042, 8.016, 19.594], [4.83, 8.417, 23.726], [8.332, 3.165, 23.731], [4.83, 4.534, 22.258], [6.581, 5.653, 21.967], [8.331, 4.541, 22.26], [3.086, 6.47, 18.142], [1.416, 1.549, 19.245], [7.513, 1.522, 16.6], [1.332, 8.417, 23.727], [4.832, 9.788, 22.254], [10.24, 2.353, 16.249], [6.347, 7.865, 16.051], [1.332, 5.976, 23.784], [8.863, 1.733, 19.201], [6.575, 3.127, 21.78], [5.202, 6.097, 16.122], [8.894, 0.478, 14.558], [6.914, 9.035, 14.463], [2.742, 0.875, 13.192], [6.205, 5.142, 14.087], [7.702, 2.43, 9.333], [6.706, 4.473, 18.272], [2.059, 1.345, 16.127], [1.93, 9.358, 15.096], [5.486, 2.597, 16.241], [9.944, 6.532, 15.178], [6.462, 3.222, 19.896], [2.436, 9.576, 18.161], [9.591, 2.179, 11.593], [10.31, 9.974, 18.239], [3.291, 6.904, 16.128], [0.851, 0.28, 13.986], [7.384, 2.714, 13.149], [9.839, 6.937, 17.962]]}, "structure_after_r2SCAN": {"cell_angstrom": [10.5, 10.5, 29.0], "elements": "O O Si O Si Si Si O O O O Si O O O O O O O Si O Si O Si O Si Si O O Si O Si O O O O O Si O O Si O Si Si O O Si O O O O Si Si O O O Si O Si O O O O O O O O Si O Si Si O Hf O O Hf O Hf O O Hf O Hf O O O O O Hf Hf O O Hf O O O O Hf O O Hf O O O O O O O Hf Hf O O O O Hf O Hf O Hf Hf O O Hf Hf Hf O O Hf O O Hf O Hf O O O O Hf O Hf O O O O O O O Ce Li O O O Ce Ce Li O Li O Li Ce O O", "tags": "011100011011011010010101011011011011110001000101111110110001100010011101221111111222212112211211212112111122122121222221122211212222211122112121111111111111111111", "positions_angstrom": [[1.367, 3.552, 9.242], [1.288, 5.755, 10.544], [8.155, 5.044, 10.544], [3.687, 4.396, 10.617], [2.68, 0.043, 7.447], [1.785, 3.06, 7.745], [7.221, 2.867, 6.13], [0.68, 5.707, 13.114], [9.188, 5.97, 11.428], [1.906, 1.447, 7.678], [6.203, 9.015, 11.46], [4.091, 0.491, 13.371], [5.672, 4.278, 8.834], [7.089, 4.023, 15.434], [4.472, 0.883, 14.91], [3.459, 10.0, 8.793], [9.516, 4.539, 14.296], [0.466, 3.497, 6.82], [2.461, 7.602, 8.772], [4.885, 0.74, 18.905], [6.526, 1.433, 5.729], [8.282, 9.668, 14.831], [8.234, 2.994, 7.483], [7.433, 9.773, 10.805], [9.153, 5.465, 6.753], [4.879, 8.374, 12.166], [0.507, 3.979, 13.449], [6.089, 9.77, 6.963], [8.786, 8.964, 11.061], [1.165, 2.942, 16.136], [8.081, 5.749, 9.071], [10.385, 9.236, 11.043], [4.091, 3.991, 17.512], [5.876, 3.805, 6.343], [9.741, 4.71, 17.878], [0.489, 7.924, 11.796], [5.182, 7.004, 12.941], [1.99, 4.28, 10.62], [10.291, 7.312, 8.066], [7.688, 7.738, 7.541], [4.943, 3.433, 7.654], [1.616, 3.858, 17.417], [8.811, 6.591, 7.873], [9.366, 3.856, 6.6], [3.839, 0.305, 6.299], [3.819, 8.253, 10.911], [5.399, 0.698, 6.695], [1.397, 3.626, 11.968], [8.607, 3.528, 10.513], [4.175, 9.373, 13.218], [9.582, 8.783, 14.369], [0.277, 6.335, 11.672], [6.517, 1.895, 12.002], [5.242, 8.067, 8.753], [5.838, 2.748, 10.785], [6.517, 5.177, 11.104], [3.756, 8.474, 9.324], [8.5, 3.417, 5.211], [6.584, 8.789, 8.13], [5.257, 1.046, 12.445], [1.5, 3.728, 14.736], [1.533, 9.385, 7.15], [3.312, 3.668, 7.443], [7.314, 9.8, 9.179], [10.179, 2.496, 13.32], [0.505, 9.265, 9.543], [5.182, 1.82, 7.886], [1.104, 10.759, 18.661], [7.564, 0.856, 11.238], [5.319, 4.229, 10.427], [1.046, 8.33, 8.329], [0.142, 10.618, 11.787], [8.167, 10.096, 22.034], [4.669, 1.032, 23.561], [8.404, 4.619, 19.973], [3.202, 10.341, 16.156], [6.628, 7.39, 17.785], [4.882, 5.869, 18.033], [7.977, 9.407, 16.454], [7.652, 6.687, 15.069], [9.995, 3.391, 19.421], [9.914, 5.964, 21.752], [1.162, 4.845, 22.038], [2.917, 0.708, 21.749], [2.915, 5.955, 21.743], [1.088, 7.331, 19.536], [9.917, 0.713, 21.741], [4.465, 8.828, 16.432], [0.999, 5.911, 17.956], [6.416, 7.431, 23.134], [1.164, 1.03, 23.562], [4.416, 9.946, 19.821], [8.572, 2.702, 14.845], [1.162, 3.472, 23.512], [4.745, 3.859, 14.374], [1.135, 6.403, 16.015], [4.661, 3.474, 23.516], [8.139, 5.845, 18.413], [2.914, 3.43, 21.556], [1.073, 9.814, 19.998], [8.224, 0.569, 17.819], [8.163, 6.284, 23.568], [4.699, 2.11, 19.709], [1.295, 4.548, 19.805], [6.331, 10.558, 18.508], [4.205, 1.123, 17.501], [9.915, 8.687, 21.555], [6.415, 8.685, 21.551], [6.489, 8.593, 19.473], [9.916, 7.434, 23.14], [4.666, 6.282, 23.557], [8.126, 7.334, 19.823], [9.917, 3.437, 21.554], [4.368, 4.799, 19.854], [2.916, 7.429, 23.131], [2.916, 8.681, 21.547], [9.917, 2.18, 23.136], [6.417, 0.712, 21.744], [6.416, 2.178, 23.139], [3.065, 3.408, 19.219], [8.269, 9.819, 19.754], [8.167, 1.03, 23.562], [1.166, 10.095, 22.033], [2.916, 2.178, 23.14], [9.844, 8.47, 19.412], [4.777, 7.451, 19.525], [8.165, 8.726, 23.507], [2.903, 8.281, 19.41], [4.665, 8.723, 23.505], [8.168, 3.472, 23.509], [4.665, 4.841, 22.037], [6.416, 5.96, 21.746], [8.166, 4.847, 22.039], [2.938, 6.732, 17.946], [1.294, 1.806, 19.076], [7.351, 1.724, 16.427], [1.168, 8.724, 23.506], [4.667, 10.095, 22.033], [10.082, 2.528, 16.202], [6.21, 8.056, 15.853], [1.168, 6.283, 23.563], [8.723, 2.011, 19.01], [6.411, 3.433, 21.558], [5.081, 6.295, 15.907], [8.808, 0.647, 14.462], [6.841, 9.214, 14.277], [2.606, 0.989, 13.048], [6.154, 5.284, 13.937], [7.668, 2.478, 9.353], [6.542, 4.726, 18.088], [1.892, 1.486, 16.053], [1.847, 9.495, 14.984], [5.347, 2.817, 16.109], [9.837, 6.688, 15.03], [6.275, 3.528, 19.682], [2.317, 9.829, 17.998], [9.594, 2.123, 11.535], [10.199, 10.245, 17.994], [3.138, 7.094, 15.908], [0.72, 0.393, 13.906], [7.242, 2.75, 13.129], [9.729, 7.2, 17.753]]}, "run_times": ["melt and quench of 2 cells with the learned potential PET-MAD, 64 runs (162 atoms): 2,129 to 5,358 s each on 4 vCPUs (AMD EPYC, Intel Xeon).", "r²SCAN relaxation, 128 runs (162 atoms): 332 to 5,263 s each on 16 vCPUs (AMD EPYC, Intel Xeon).", "HSE06 single point, 4 runs (162 atoms): 456 to 1,578 s each on 16 vCPUs (AMD EPYC, Intel Xeon)."]}